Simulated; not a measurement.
{"property": "binding energies and charge levels of a defect pair", "host": "diamond", "formula": "C", "space_group": "Fd-3m", "defect": "Ge on a site of C next to O on a site of C", "symbol": "Ge_C–O_C", "method": "The defects' values and the gaps are calculated by DFT, and not measured. The main ones are the hybrid HSE06's, with r²SCAN's beside them where those were obtained. The program is the DFT code, a plane-wave PAW code, at 420 eV, with one mean-value k-point in each supercell. In every functional the cell is held at r²SCAN's lattice, and the host's sites and the distances between them are r²SCAN's. At each charge r²SCAN relaxed many starts in the small cell (sites, bonds made or broken, spins and random moves), and the best of those in the main cell. HSE06 then relaxed the best few at the charges that might be stable, with further starts where a carrier might settle on one atom. In the main cell the lowest states' energies add r²SCAN's change from that k-point to a 2×2×2 mesh. Charged cells have Kumagai and Oba's correction (Phys. Rev. B 89, 195205), by our own code, with the static permittivity. Band edges are the perfect crystal's in the same functional, a hybrid's from a coarse mesh plus r²SCAN's change to a fine one, and they aren't shifted to the measured gap. As a check of the size, r²SCAN's lowest structures were relaxed again in the large cell. There is no spin–orbit coupling, dispersion term or vibrational energy. Each run's spin is collinear and fixed. Open shells with no net spin were tried only on dangling bonds in a covalent crystal, or where some moments had turned over by themselves. Holes on separate anions were mostly tried only with parallel spins, so their net spin is undecided.", "known_error": "Against 60 measured levels of pairs, most of them in Si and none a deep one in an oxide, this method's HSE06 missed by 0.09 eV on average and by at most 0.42, so close levels or spins may be in the wrong order, and 14 of the 60 came out metastable or at or beyond a band's edge. Against 18 measured binding energies HSE06 missed by 0.21 eV on average and by at most 0.74, nearly always binding too strongly. Other functionals' values weren't checked against measurements. Levels in wide-gap oxides and nitrides are probably less sure, since they move with the share of exact exchange. The large cell moved about 95% of r²SCAN's levels and bindings by 0.09 eV or less, though it tends to move a layered host's further. Searching 61 defects again, with three times the random moves, found a lower state in HSE06 for 5 of them, by 0.2 to 0.5 eV, and at 7 of 183 stable charges.", "definitions": "The two parts are nearest neighbours of their kinds of site, and an interstitial lies beside its partner or on an atom beside it. A binding energy is the separate parts' energy less the pair's, so it's positive where they attract. At a fixed charge the parts share it in the cheapest way that their counted states allow, which may leave a hole (h⁺) or an electron (e⁻) to the crystal. At a given Fermi level each has its own stable charge, and electrons come and go at that level. A neutral defect is the lowest of its neutral state and its charged ones with their carriers given to the crystal, at the band's edge or self-trapped. Each charge has the lowest sites, shape and spin that were found for it, so a level may join states on unlike sites. Levels are thermodynamic. Stable charges, structures and unlabelled values are HSE06's. A level at or just beyond an edge is of a localised state, and may lie inside the real gap, above all where HSE06's is too narrow. Another functional's values are for the same charges, from its own valence band, and may lie outside its own gap. They're left out where no such state was obtained in it, or its lowest isn't counted. A state isn't counted if a carrier has over 30% of its weight spread on the far half of the atoms, so shallow, hydrogen-like levels are missing, and such a donor or acceptor shows as charged across the gap. Nor is one in which the host breaks down at an extreme charge, by joining its anions with more holes than the parts bring or by further atoms leaving their sites, though most that have a milder charge's shape do count, as do most pairs with v_O at +2. Such states weren't searched in full. A state's energy is its cell's less the perfect cell's, with its electrons exchanged at the valence band's top and no reservoir for its atoms. Its nearest atoms are in Å from its middle. An atom's moment is the spin in its share of the cell, which can be a neighbour's dangling bond's. A small v is a vacancy.", "notes_with_values_in_HSE06_unless_they_name_another_method": ["Some of these results are doubtful; see the notes after them."], "band_gap_eV": {"HSE06": 5.3, "r2SCAN": 4.36}, "binding_energies": {"at_fixed_charge": [{"reaction": "Ge_C(0) + O_C(+2) → Ge_C–O_C(+2)", "binding_eV": {"HSE06": 1.95, "r2SCAN": 1.85, "r2SCAN_in_the_large_cell": 1.85}}, {"reaction": "Ge_C(0) + O_C(+1) → Ge_C–O_C(+1)", "binding_eV": {"HSE06": 2.03, "r2SCAN": 1.97, "r2SCAN_in_the_large_cell": 1.98}}, {"reaction": "Ge_C(0) + O_C(0) → Ge_C–O_C(0)", "binding_eV": {"HSE06": 2.02, "r2SCAN": 1.81, "r2SCAN_in_the_large_cell": 1.83}}, {"reaction": "Ge_C(0) + O_C(-1) → Ge_C–O_C(-1)", "binding_eV": {"HSE06": 2.47, "r2SCAN": 2.37, "r2SCAN_in_the_large_cell": 2.37}}, {"reaction": "Ge_C(0) + O_C(-2) → Ge_C–O_C(-2)", "binding_eV": {"HSE06": 3.14, "r2SCAN": 2.99, "r2SCAN_in_the_large_cell": 2.95}}], "by_fermi_level_in_HSE06": [{"fermi_level": "the valence band's top", "reaction": "Ge_C(0) + O_C(+2) → Ge_C–O_C(+2)", "binding_eV": {"HSE06": 1.95}}, {"fermi_level": "mid-gap", "reaction": "Ge_C(0) + O_C(0) → Ge_C–O_C(0)", "binding_eV": {"HSE06": 2.02}}, {"fermi_level": "the conduction band's bottom", "reaction": "Ge_C(0) + O_C(-2) → Ge_C–O_C(-2)", "binding_eV": {"HSE06": 3.14}}], "between_neutral_defects_in_HSE06": {"binding_eV": {"HSE06": 2.02}, "with_their_carriers_in_the_crystal": []}, "further_apart_in_r2SCAN": {"charge": 2, "about": "Some pairings beyond nearest neighbours, on the nearest pair's kinds of site, each relaxed once at its spin, with no search. A negative energy means that it's bound more strongly.", "pairings": [{"sites_apart_Å": 2.52, "energy_above_the_nearest_pair_eV": {"r2SCAN": 1.74}}, {"sites_apart_Å": 2.95, "energy_above_the_nearest_pair_eV": {"r2SCAN": 1.64}}, {"sites_apart_Å": 3.56, "energy_above_the_nearest_pair_eV": {"r2SCAN": 1.93}}]}}, "stable_charges_in_HSE06": [2, 1, 0, -1, -2], "charge_transition_levels": [{"transition": "(+2/+1)", "above_valence_band_eV": {"HSE06": 0.24, "r2SCAN": -0.21, "r2SCAN_in_the_large_cell": -0.24}, "below_conduction_band_in_HSE06_eV": 5.06}, {"transition": "(+1/0)", "above_valence_band_eV": {"HSE06": 2.09, "r2SCAN": 1.69, "r2SCAN_in_the_large_cell": 1.67}, "below_conduction_band_in_HSE06_eV": 3.21}, {"transition": "(0/-1)", "above_valence_band_eV": {"HSE06": 3.66, "r2SCAN": 2.96, "r2SCAN_in_the_large_cell": 2.96}, "below_conduction_band_in_HSE06_eV": 1.64}, {"transition": "(-1/-2)", "above_valence_band_eV": {"HSE06": 4.51, "r2SCAN": 4.0, "r2SCAN_in_the_large_cell": 3.99}, "below_conduction_band_in_HSE06_eV": 0.8}], "parts_alone": {"Ge_C": {"stable_charges_in_HSE06": [0], "charge_transition_levels": []}, "O_C": {"stable_charges_in_HSE06": [2, 1, 0, -1, -2], "charge_transition_levels": [{"transition": "(+2/+1)", "above_valence_band_eV": {"HSE06": 0.33, "r2SCAN": -0.09, "r2SCAN_in_the_large_cell": -0.11}, "below_conduction_band_in_HSE06_eV": 4.97}, {"transition": "(+1/0)", "above_valence_band_eV": {"HSE06": 2.07, "r2SCAN": 1.52, "r2SCAN_in_the_large_cell": 1.51}, "below_conduction_band_in_HSE06_eV": 3.23}, {"transition": "(0/-1)", "above_valence_band_eV": {"HSE06": 4.11, "r2SCAN": 3.53, "r2SCAN_in_the_large_cell": 3.51}, "below_conduction_band_in_HSE06_eV": 1.19}, {"transition": "(-1/-2)", "above_valence_band_eV": {"HSE06": 5.18, "r2SCAN": 4.61, "r2SCAN_in_the_large_cell": 4.56}, "below_conduction_band_in_HSE06_eV": 0.12}]}}, "states": [{"method": "HSE06, with r²SCAN's change to the finer mesh in its energy", "charge": 2, "stable_for_fermi_levels_eV": [0.0, 0.24], "net_spin_μB": 0, "structure": "One Ge lies on a 4-fold site of C, with 3 C at 1.76 Å and 1 O at 1.83 Å. One O lies on a 4-fold site of C, with 3 C at 1.62 to 1.63 Å and 1 Ge at 1.83 Å. Those two atoms are 1.83 Å apart.", "energy_eV": {"HSE06": -4350.9}, "of_which_Kumagai_Oba_correction_eV": 1.495, "nearest_atoms": ["Ge 0.53 0.53 0.53", "O -0.53 -0.53 -0.53", "C 0.55 -1.38 -1.38", "C -1.39 0.55 -1.38", "C -1.39 -1.38 0.56", "C 1.50 1.50 -0.56", "C 1.50 -0.56 1.50", "C -0.57 1.50 1.50"]}, {"method": "HSE06, with r²SCAN's change to the finer mesh in its energy", "charge": 1, "stable_for_fermi_levels_eV": [0.24, 2.09], "net_spin_μB": 1, "structure": "One O lies 0.37 Å from a 4-fold site of C, with 2 C at 1.47 Å and 1 Ge at 1.77 Å. One Ge lies on a 4-fold site of C, with 1 O at 1.77 Å and 3 C at 1.77 to 1.78 Å. Those two atoms are 1.77 Å apart. Its largest moments, in μB, are 0.65 on C.", "energy_eV": {"HSE06": -4350.657}, "of_which_Kumagai_Oba_correction_eV": 0.447, "nearest_atoms": ["O -0.44 0.63 -0.44", "Ge 0.44 -0.63 0.44", "C -1.36 1.29 0.49", "C 0.49 1.29 -1.36", "C 1.45 -1.64 -0.61", "C -0.61 -1.64 1.45", "C 1.45 0.41 1.45", "C -1.49 -0.83 -1.49"]}, {"method": "HSE06, with r²SCAN's change to the finer mesh in its energy", "charge": 0, "stable_for_fermi_levels_eV": [2.09, 3.66], "net_spin_μB": 0, "structure": "One O lies 0.61 Å from a 4-fold site of C, with 2 C at 1.40 Å and 1 Ge at 1.76 Å. One Ge lies on a 4-fold site of C, with 1 O at 1.76 Å and 4 C at 1.78 to 2.26 Å. Those two atoms are 1.76 Å apart.", "energy_eV": {"HSE06": -4348.566}, "of_which_Kumagai_Oba_correction_eV": 0, "nearest_atoms": ["O -0.32 0.76 -0.32", "Ge 0.32 -0.76 0.32", "C 0.57 1.24 -1.29", "C -1.29 1.24 0.57", "C -0.53 -1.76 1.52", "C 1.52 -1.76 -0.53", "C 1.45 0.25 1.45"], "next_state_found": {"method": "HSE06, with r²SCAN's change to the finer mesh in its energy", "higher_by_eV": {"HSE06": 0.25}, "net_spin_μB": 0, "structure": "One O lies 0.43 Å from a 4-fold site of C, with 1 C at 1.34 Å and 1 Ge at 1.71 Å. One Ge lies on a 4-fold site of C, with 1 O at 1.71 Å and 3 C at 1.78 to 1.79 Å. Those two atoms are 1.71 Å apart. Its largest moments, in μB, are -0.61 on C and 0.61 on C. With opposed moments it may be a broken-symmetry stand-in, in which case the true spin state and the gaps to other spins may differ."}}, {"method": "HSE06, with r²SCAN's change to the finer mesh in its energy", "charge": -1, "stable_for_fermi_levels_eV": [3.66, 4.51], "net_spin_μB": 1, "structure": "One Ge lies 0.35 Å from a 4-fold site of C, with 1 O at 1.70 Å and 4 C at 1.81 to 2.23 Å. One O lies 0.66 Å from a 4-fold site of C, with 1 C at 1.30 Å and 1 Ge at 1.70 Å. Those two atoms are 1.70 Å apart. Its largest moments, in μB, are 0.61 on C and 0.11 on O.", "energy_eV": {"HSE06": -4344.904}, "of_which_Kumagai_Oba_correction_eV": 0.176, "nearest_atoms": ["Ge 0.70 -0.21 0.43", "O -0.70 0.21 -0.43", "C -1.21 -0.65 -1.26", "C 1.78 0.59 1.65", "C 1.76 -1.44 -0.38", "C -1.16 1.49 0.87", "C -0.22 -1.41 1.59", "C -1.97 0.36 -2.09", "C -2.00 -1.46 -0.27", "C 0.98 1.36 -1.12"], "next_state_found": {"method": "HSE06, with r²SCAN's change to the finer mesh in its energy", "higher_by_eV": {"HSE06": 0.06}, "net_spin_μB": 1, "structure": "One Ge lies 0.46 Å from a 4-fold site of C, with 6 C at 1.90 to 2.25 Å and 1 O at 2.36 Å. One O lies 0.80 Å from a 4-fold site of C, with 2 C at 1.28 to 1.31 Å. A 4-fold site of C is empty, 1.08 Å from the Ge and 1.43 Å from the O. Those two atoms are 2.36 Å apart. Of the host's other atoms, these have drawn apart: C–C from 1.54 to 2.30 Å. Its largest moments, in μB, are 0.36 on C and 0.31 on C."}}, {"method": "HSE06, with r²SCAN's change to the finer mesh in its energy", "charge": -2, "stable_for_fermi_levels_eV": [4.51, 5.3], "net_spin_μB": 0, "structure": "One O lies 0.75 Å from a 4-fold site of C, with 1 C at 1.25 Å and 1 Ge at 1.69 Å. One Ge lies 0.51 Å from a 4-fold site of C, with 1 O at 1.69 Å and 5 C at 1.83 to 2.20 Å. Those two atoms are 1.69 Å apart.", "energy_eV": {"HSE06": -4340.399}, "of_which_Kumagai_Oba_correction_eV": 0.971, "nearest_atoms": ["O -0.58 0.12 -0.60", "Ge 0.58 -0.12 0.60", "C -1.22 -0.78 -1.21", "C 1.79 0.53 1.81", "C -0.22 -1.45 1.73", "C 1.72 -1.45 -0.20", "C -1.99 0.27 -1.98", "C 1.02 1.35 -0.98", "C -0.99 1.34 1.03"]}], "search": {"charges_tried": [-4, -3, -2, -1, 0, 1, 2, 3, 4], "r2SCAN_relaxations_in_the_small_cell": 361, "r2SCAN_relaxations_in_the_main_cell": 29, "HSE06_relaxations": 18}, "host_crystal": {"lattice": "relaxed in r²SCAN", "primitive_cell_Å": ["0.0000 1.7800 -1.7800", "-1.7800 -1.7800 0.0000", "0.0000 1.7800 1.7800"], "atoms_Å": ["C -1.3350 0.4450 -1.3350", "C -0.4450 1.3350 1.3350"], "static_permittivity_in_r2SCAN_xx_yy_zz": [5.8, 5.8, 5.8], "supercells": {"small": {"atoms": 96, "nearest_image_Å": 8.7}, "main": {"atoms": 216, "nearest_image_Å": 10.7, "matrix": [[-3, 0, 3], [-3, 0, -3], [-3, -6, -3]], "k_point": [0.23, -0.23, -0.25]}, "large": {"atoms": 512, "nearest_image_Å": 14.2}}}, "notes_on_the_results": {"notes_with_values_in_HSE06_unless_they_name_another_method": ["O_C(0) has another spin within 0.1 eV, so its spin is undecided."]}, "run_times": ["search of many r²SCAN relaxations, four at a time, in the small cell, 12 runs (96 atoms): 231 to 663 s each on 16 vCPUs (AMD EPYC, Intel Xeon).", "r²SCAN relaxation, in the main cell, 33 runs: 29 to 146 s each on 8 vCPUs (AMD EPYC, Intel Xeon).", "HSE06 band edges, in the primitive cell (2 atoms): 8 s on 32 vCPUs (AMD EPYC).", "r²SCAN band edges, in the primitive cell, 2 runs (2 atoms): 6 to 27 s each on 32 vCPUs (AMD EPYC).", "HSE06 relaxation, in the main cell, 19 runs: 4 to 13 s each on one H100.", "r²SCAN single point, in the main cell on 2×2×2 k-points, 18 runs: 30 to 94 s each on 16 vCPUs (AMD EPYC, Intel Xeon).", "r²SCAN single point, in the main cell, 7 runs: 20 to 70 s each on 8 vCPUs (AMD EPYC, Intel Xeon).", "r²SCAN relaxation, in the large cell: 44 s on 32 vCPUs (AMD EPYC).", "r²SCAN relaxation, in the large cell, 5 runs: 6 to 9 s each on one H100."]}